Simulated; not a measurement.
{"step": "cyclo[CH(Si)CHCHCHCH]* → (Cp)* + Si*", "abbreviations": {"Cp": "cyclopentadienyl, C5H5"}, "face": "IrSi(011)", "about": "Part of a network of reactions for the thermal atomic layer deposition of IrSi on itself. The slab was cut from the crystal at rev-vdW-DF2's lattice (a = 5.556, b = 3.295, c = 6.265 Å), and is 7.4 Å thick, with its lowest 50% of atoms held and Si outermost. In rev-vdW-DF2 it had the lowest surface energy, by only 1 to 3%, of 38 endings of 9 low-index faces that aren't polar, each in its smallest cell, at chemical potentials midway between those of the film's equilibria with its two neighbouring solids. In rev-vdW-DF2's tests of this slab with Cl, CO and an adatom, a finer k-mesh than the energies' moved an energy of adsorption by up to 0.03 eV (1.6%), and more held layers by 0.07 eV (4.1%), where the percentages are of those energies' mean size.", "method": "Plane-wave PAW DFT in our DFT code. rev-vdW-DF2 made the structures and vibrations, from starts that learned potentials proposed, and r²SCAN+rVV10, optB88-vdW and RPBE are single points on those structures. optB88-vdW is close kin to rev-vdW-DF2, so their agreement shows little, and RPBE has no dispersion, so it binds large fragments too weakly. A star marks what is adsorbed. Each fragment is alone in its cell on a clean face, where a film that grows is crowded and rough. Energies are electronic, with no zero-point energy unless they say so. The slab is Ir48Si48, with its lowest 48 atoms held, in a cell of 1.57 nm² by 25 Å, with a dipole correction. Its k-mesh is 2×2 shifted for structures and 2×2 shifted for energies, which are extrapolated from a Gaussian smearing of 0.2 eV. Each energy had a search for lower electronic states. rev-vdW-DF2's also tested for a magnet, and the other methods have spin only where it found one. Wavenumbers are with the slab held still, so by the reduced mass the stretch of a bond to one of its atoms is too low, by up to about half where that atom is much the lighter. Reactants and products are each at their lowest found, and apart, from runs that aren't among those timed here. Atoms count as bonded within 1.22 times the sum of their covalent radii plus 0.1 Å, and hollows of different stacking aren't told apart.", "search": "The learned potential PET-MAD began 18 scans and 40 guesses with the bonds half made, and refined the lowest, which it also tried at 24 other places. Another learned potential climbed from 32 copies of the lowest tops. DFT tried 3 of the lowest paths, and a lower one may exist. Moves between sites and conformers are taken to be faster than the step. One calculator jumped between all these structures, which is the likely cause of any warning on its trajectory's energy.", "known_errors": ["Against 15 barriers of small molecules on Ru, Rh, Ir and NiAl, derived from measurements (three are those of functionals that match molecular beams, one of them RPBE), the mean absolute error was 0.41 eV (46% of the mean size) in rev-vdW-DF2, 0.50 (55%) in r²SCAN+rVV10, 0.35 (39%) in optB88-vdW and 0.16 (18%) in RPBE. On average rev-vdW-DF2 put the 7 from the gas 0.56 eV (77%) too low, the 5 splittings on the surface 0.29 eV (31%) too low and the 3 recombinations 0.28 eV (22%) too high. In rev-vdW-DF2, 29 differences between them of over 0.2 eV (0.87 on average) were 58% off, and 86% had the right sign. So rev-vdW-DF2 missed our pass mark (0.2 eV and 25%, with differences under 50% off and 85% right in sign). RPBE met it. Trends between faces are barely tested. No measured case had a halogen, a precursor or a large ligand, or was on Mo or a silicide.", "A random 162 steps were searched again on PET-MAD alone, about three times as hard and from another seed. In rev-vdW-DF2 its top was over 0.1 eV lower (about 14% of a typical barrier) in 24, and that much higher in 11. Only 10 of the lower ones were converged saddles that lead to the products, and those were at most 0.5 eV lower.", "As a test of the program alone, VASP made r²SCAN+rVV10 single points on the same structures for 1099 steps of smaller fragments without spin. Its barriers differed from our DFT code's by a mean 0.004 eV (0.6% of their mean size), and by at most 0.03."], "outcome": "The top is a saddle that was converged on DFT's forces, with a negative curvature along its mode. DFT relaxations from its two sides gave the structures before and after it. Those could stop at 0.05 eV/Å, so either may be a shelf and no true minimum.", "top_above_the_reactants_eV": {"rev-vdW-DF2": 0.47, "r²SCAN+rVV10": 0.49, "optB88-vdW": 0.61, "RPBE": 0.64, "range": "0.17 eV, 31% of their mean size (0.14 eV without RPBE)"}, "reaction_energy_eV": {"rev-vdW-DF2": 0.07, "r²SCAN+rVV10": -0.02, "optB88-vdW": 0.13, "RPBE": 0.03, "range": "0.15 eV, of values near zero (0.15 eV without RPBE)", "signs": "too near zero to tell"}, "rates": {"about": "By transition-state theory, at kT/h over the highest in free energy of the top and the two sides, with no tunnelling, diffusion or count of equivalent paths. Where two fragments meet, a constant is per site, and is to be multiplied by both coverages. The adsorbate's atoms vibrate harmonically on a rigid slab, with imaginary modes and those under 50 cm⁻¹ raised to that, which understates the entropy of what is loosely bound.", "°C": [200, 300, 400], "forward": {"rev-vdW-DF2_zero_point_change_to_the_top_eV": -0.06, "rev-vdW-DF2_prefactor_over_the_top_at_300_°C_per_s": "1.7e+13", "log10_rate_constant_per_s": {"rev-vdW-DF2": [8.8, 9.6, 10.2], "r²SCAN+rVV10": [8.6, 9.5, 10.1], "optB88-vdW": [7.3, 8.4, 9.2], "RPBE": [7.0, 8.1, 9.0], "range": [1.8, 1.5, 1.2], "range_without_RPBE": [1.5, 1.2, 1.0]}}, "backward": {"rev-vdW-DF2_zero_point_change_to_the_top_eV": -0.04, "rev-vdW-DF2_prefactor_over_the_top_at_300_°C_per_s": "5.9e+12", "log10_rate_constant_per_s": {"rev-vdW-DF2": [8.9, 9.6, 10.1], "r²SCAN+rVV10": [7.7, 8.6, 9.3], "optB88-vdW": [8.0, 8.9, 9.5], "RPBE": [6.7, 7.8, 8.5], "range": [2.2, 1.8, 1.6], "range_without_RPBE": [1.2, 1.0, 0.8]}}}, "in_rev-vdW-DF2": {"apart": {"cyclo[CH(Si)CHCHCHCH]*": "Si to 3 Ir and 2 Si; C to 1 Si (×2)", "(Cp)*": "C to 1 Ir; C to 1 Si (×2)", "Si*": "Si to 3 Ir and 2 Si"}, "along_the_path": {"before": {"eV_against_the_top_on_the_structures_mesh": -0.5, "parting_Si1–C2_Å": 1.96, "bonded": "Si to 3 Ir and 2 Si; C to 1 Si (×2)"}, "top": {"eV_against_the_top_on_the_structures_mesh": 0.0, "parting_Si1–C2_Å": 2.67, "bonded": "Si to 3 Ir and 2 Si; C to 1 Si (×2); C to 1 Ir"}, "after": {"eV_against_the_top_on_the_structures_mesh": -0.33, "parting_Si1–C2_Å": 3.42, "bonded": "Si to 3 Ir and 2 Si; C to 1 Si"}}, "at_the_top": {"bonds_to_the_slab_Å": {"Si1–Ir(s)": [2.37, 2.57, 2.59], "Si1–Si(s)": [2.69, 2.87], "C4–Si(s)": [2.14], "C8–Ir(s)": [2.35], "C10–Si(s)": [2.0]}, "own_bonds_Å": {"C2–C4": 1.45, "C4–C6": 1.48, "C6–C8": 1.41, "C2–C10": 1.47, "C8–C10": 1.51}, "bader_charge_e": -0.08, "bader_charges_e": {"Si1": 0.69, "C2": -0.09, "C4": -0.35, "C6": -0.09, "C8": -0.09, "C10": -0.49}, "work_function_eV": {"clean": 4.95, "with_it": 4.38}, "d_band_centre_of_the_bonded_atoms_when_clean_eV": -2.13, "largest_move_of_a_slab_atom_Å": 0.22, "wavenumbers_cm-1": "201i 103 142 161 201 212 266 319 333 524 574 651 746 758 768 820 878 886 900 935 950 1029 1053 1212 1236 1280 1330 1382 3015 3065 3092 3114 3139", "structure_Å": "Si1 0.00 0.00 0.88; C2 1.06 -1.85 2.48; H3 0.59 -1.24 3.25; C4 0.62 -3.20 2.19; H5 -0.17 -3.66 2.79; C6 1.84 -3.96 1.81; H7 1.91 -5.05 1.81; C8 2.91 -3.07 1.65; H9 3.96 -3.36 1.66; C10 2.45 -1.68 2.04; H11 3.10 -1.08 2.69; Si(s) -0.32 0.89 -1.64; Ir(s) 0.32 -1.43 -0.99; Ir(s) 1.83 1.19 -0.48; Ir(s) -2.18 -0.28 -0.48; Si(s) 2.60 -1.00 0.16; Si(s) 0.03 -3.53 0.16; Ir(s) 2.37 -3.35 -0.62"}}, "run_times": ["a search for a fragment's poses with the learned potential PET-MAD (107 atoms): 669 s on 16 vCPUs (AMD EPYC).", "a search for a step's saddles with the learned potential PET-MAD (107 atoms): 1,411 s on 16 vCPUs (AMD EPYC).", "rev-vdW-DF2 search for a saddle and its ends in our DFT code, with the learned potential PET-MAD choosing the steps, 2 runs (107 atoms): 1,024 to 2,188 s each on 16 vCPUs (AMD EPYC, Intel Xeon).", "rev-vdW-DF2 relaxation of a slab in our DFT code (96 atoms): 55 s on 16 vCPUs (AMD EPYC).", "rev-vdW-DF2 single point on a slab in our DFT code, with a search for lower electronic states, 3 runs (96 to 107 atoms): 29 to 266 s each on 16 vCPUs (AMD EPYC).", "r²SCAN+rVV10 single point on a slab in our DFT code, with a search for lower electronic states, 2 runs (96 to 107 atoms): 116 to 152 s each on 16 vCPUs (AMD EPYC).", "optB88-vdW single point on a slab in our DFT code, with a search for lower electronic states, 2 runs (96 to 107 atoms): 31 to 41 s each on 16 vCPUs (AMD EPYC).", "RPBE single point on a slab in our DFT code, with a search for lower electronic states, 2 runs (96 to 107 atoms): 21 to 33 s each on 16 vCPUs (AMD EPYC).", "searches for saddles and their ends with a learned potential, and not DFT (107 atoms): 11 s on one shared H100.", "rev-vdW-DF2 force constants of an adsorbate by finite differences in our DFT code, 2 runs (107 atoms): 691 to 954 s each on 16 vCPUs (AMD EPYC)."]}